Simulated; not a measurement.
{"formula": "KPdPSe4", "space_group": "I4/mcm", "property": "effective masses", "method": {"name": "r²SCAN+rVV10 without spin–orbit coupling or phonons, as the bare bands' conductivity masses, averaged over each edge's carriers at 300 K", "program": "The DFT code and BoltzTraP2 26.3.1", "known_error": "In our tests against HSE06 with spin–orbit coupling, r²SCAN's mean masses were 8% off for the electrons of 12 semiconductors and 13% off for the holes of nine, which were mostly too light."}, "notes": ["A carrier's mass is the harmonic mean over directions.", "The distance to the next band is the least at one k-point, among the states within 0.1 eV of the edge.", "Coordinates of k are in the reciprocal axes of the conventional cell.", "The remaining notes are on the crystal's structure and ground state.", "The gap in r²SCAN+rVV10 is typically 20 to 30% too narrow, by our tests."], "structure": {"cell": {"a": 7.98, "c": 13.024}, "sites": [["K", "4a", 0, 0, 0.25], ["Pd", "4d", 0, 0.5, 0], ["P", "4b", 0, 0.5, 0.25], ["Se", "16l", 0.1477, 0.6477, 0.1376]], "relaxed_in": "r²SCAN+rVV10", "starting_structure": "a calculated one from the Open Quantum Materials Database"}, "values": {"electron_mass_mₑ": 0.52, "electron_masses_by_direction_mₑ": {"in the ab plane": 0.82, "along c": 0.3}, "electron_density_of_states_mass_mₑ": 1.1, "effective_density_of_conduction_states_at_300_K_per_cm3": 2.9e+19, "conduction_bottom_at": "zone-boundary point k = (0.5, 0.5, 0)", "distance_to_the_next_conduction_band_eV": 0.59, "hole_mass_mₑ": 1.6, "hole_masses_by_direction_mₑ": {"in the ab plane": 1.8, "along c": 1.3}, "hole_density_of_states_mass_mₑ": 1.5, "effective_density_of_valence_states_at_300_K_per_cm3": 4.7e+19, "valence_top_at": "zone-boundary point k = (0, 0, 1)", "distance_to_the_next_valence_band_eV": 0.32}, "ground_state": {"method": "r²SCAN+rVV10", "program": "dft", "energy_above_hull_meV_per_atom": 14, "magnetic_order": "none"}, "run_times": {"this_property": ["r²SCAN+rVV10 single point with band energies (14 atoms, 3×3×3 k-mesh, bands at 21 k-points): 20 s on 4 vCPUs (Intel Xeon).", "r²SCAN+rVV10 single point with band energies, 5 runs (14 atoms, 3×3×3 k-mesh): from 18 s (bands at 184 k-points) to 35 s (bands at 320 k-points) on 16 vCPUs (Intel Xeon), summing to 2.3 min.", "BoltzTraP2, band interpolation and Boltzmann transport (14 atoms, 5 bands, 544 irreducible k-points): 7 s on 4 vCPUs (AMD EPYC).", "Together these used 39 vCPU-minutes."]}}